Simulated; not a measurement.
{"formula": "Rb2PuO2Br4", "space_group": "C2/m", "property": "refractive index and optical absorption", "method": {"name": "r²SCAN+rVV10 by independent particles, moved to HSE06's gap, without excitons, local fields, phonons or spin–orbit coupling", "program": "dft", "known_error": "We have no test on magnets, and in our tests on 54 other crystals with direct gaps over 1.2 eV, it missed the refractive index measured below the gap by 3% on average."}, "notes": ["In a magnet one shift for all transitions is crude, and those within an ion's own shell, which colour many such crystals, are missing. With Pu, spin–orbit coupling could lower the edge by anything from almost nothing to about 1.2 eV, and no value from this spectrum is corrected for that. If p, d or f levels of Pu form a band edge, spin–orbit coupling mixes them, which can brighten a weak or forbidden transition, though not one that parity forbids, and can shrink the spread between polarisations. r²SCAN+rVV10 misplaces the f levels of Pu, so the transitions from or to them are unreliable.", "Spin–orbit coupling, which is left out, splits a partly filled f shell, and may change the gap and this spectrum markedly.", "The onsets share the error of HSE06's gap. We have no test on such magnets, and in our tests on four magnetic dioxides of actinides HSE06 missed the measured gap by 0.3 eV on average.", "Coordinates of k are in the reciprocal axes of the conventional cell.", "The remaining notes are on the crystal's structure and ground state.", "A partly filled 5f shell has several states in r²SCAN, and a calculation can end in one that is up to 0.1 eV per atom above the lowest, with another gap and another ranking of the magnetic orders.", "r²SCAN puts the filled 5f levels of plutonium too high and the empty ones too low, so the real gap may be much wider than r²SCAN's, as it was by 1.5 to 2 eV in our tests of three dioxides.", "r²SCAN+rVV10 can choose the wrong magnetic order, or give one to a crystal that really has none."], "caution": "The crystal's structure or ground state is in some doubt; see the notes after the results.", "structure": {"cell": {"a": 11.826, "b": 7.896, "c": 5.77, "beta": 89.28}, "sites": [["Rb", "4i", 0.3513, 0, 0.2605], ["Pu", "2a", 0, 0, 0], ["O", "4i", 0.1114, 0, 0.8016], ["Br", "8j", 0.1146, 0.258, 0.2423]], "relaxed_in": "r²SCAN+rVV10", "starting_structure": "a calculated one, made by putting other elements into a structure from the Materials Project or the Crystallography Open Database and relaxing it with the learned potential PET-OMat"}, "values": {"refractive_index_at_long_wavelengths": 1.83, "electronic_permittivity": 3.34, "refractive_index_at_589_nm": 1.94, "refractive_index_at_589_nm_by_polarisation": {"at 42° from c": 1.82, "at 41° from a": 1.95, "along b": 2.04}, "birefringence_at_long_wavelengths": 0.087, "birefringence_at_589_nm": 0.219, "abbe_number": null, "onset_of_direct_absorption_at_1_per_μm_eV": 2.37, "onset_above_band_gap_eV": 0.25, "onset_of_direct_absorption_at_10_per_μm_eV": 2.87, "direct_absorption_at_589_nm_per_μm": 0, "efficiency_of_an_ideal_solar_cell_0.5_μm_thick_by_direct_absorption_percent": 13.5}, "ground_state": {"method": "r²SCAN+rVV10", "program": "dft", "energy_above_hull_meV_per_atom": 77, "magnetic_order": "ferromagnetic", "kind_of_order_is_decided_in_this_method": false}, "notes_on_the_results": {"notes": ["Every transition is moved up by 1.06 eV, which makes the least direct gap 2.27 eV, as in HSE06. The band gap in HSE06 is 2.12 eV, and without phonons nothing is absorbed between the two.", "The transition across r²SCAN+rVV10's least direct gap, at the zone-boundary point k = (0, 0, 0.5), is forbidden or nearly so: its Kane energy 2|p|²/m is under 0.01 eV. No transition at that point up to 3.0 eV higher has a mean Kane energy of 1 eV.", "Some polarisation reaches 1 per μm at 2.34 eV, and at 3.79 eV all of them do, a spread of 1.45 eV. The first polarisation lies along b and the last at 45° from a, 90° apart.", "Up to 9 eV, the mean ε₂, smoothed by 0.1 eV, has 5 peaks, of which the lowest in energy and the most prominent are 1.2 at 2.9 eV, 1.2 at 4.5 eV, 3.6 at 7.5 eV and 3.2 at 8.6 eV.", "The mean index rises by 0.1574 from 656 to 486 nm, for an Abbe number of 6.0, which doesn't count, since the crystal absorbs at or near those wavelengths.", "Sunlight (AM1.5G) offers 12.1 mA/cm² above the band gap of 2.12 eV, of which a film 500 nm thick on a mirror, with no reflection at its front, absorbs 8.1 by direct transitions. With only the radiative loss of a perfect absorber with that gap, a film's efficiency would be 13.5%.", "The remaining notes are on the crystal's structure and ground state.", "The ground state's moments on plutonium are the spins alone, without the orbital moments that spin–orbit coupling brings. The real moments on plutonium, and their order, may be quite different, or they may vanish.", "The magnetic order is undecided, since the lowest states are too close to rank with confidence.", "The magnetic order is in doubt, since the runs that ranked the orders may have filled the orbitals differently."]}, "run_times": {"this_property": ["HSE06 single point with band energies, 2 runs (9 atoms, 36 k-points, bands at 3 k-points, spin-polarised): 3.2 to 6.5 min each on 16 vCPUs (Intel Xeon).", "PBEsol+U single point, 3 runs (9 atoms, 12 k-points, spin-polarised): 9 to 27 s each on 4 vCPUs (Intel Xeon), summing to 48 s.", "PBEsol+U search for the lowest filling of the orbitals (9 atoms, 12 k-points, spin-polarised, light settings): 1.8 min on 4 vCPUs (Intel Xeon).", "r²SCAN+rVV10 single point with independent-particle optics, 2 runs (9 atoms, 160 k-points, spin-polarised): 52 s (1 k-point for the optics, 27 empty bands) and 2.9 min (60 empty bands, k·p interpolation between the k-points) on 16 vCPUs (Intel Xeon).", "Together these used 3.8 vCPU-hours."]}}